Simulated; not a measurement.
{"formula": "SrAu6Ge", "space_group": "R-3m", "property": "plasma frequency and Fermi velocity", "method": {"name": "r²SCAN", "program": "The DFT code and BoltzTraP2 26.3.1", "known_error": "In our tests on 28 metals, its plasma frequencies missed the measured ones by 13% in the median and were mostly too high, most of all in the magnets Fe and FeSn, at 1.7 and 2.6 times the measured."}, "notes": ["BoltzTraP2 interpolated the bands from 396 irreducible k-points. The sums over the Fermi surface are at 300 K, without spin–orbit coupling. The plasma frequency is Drude's, unscreened. All electrons are taken to have one mean free path λ, which isn't calculated. Correlations that make electrons heavier are left out."], "structure": {"cell": {"a": 6.881, "c": 12.913}, "sites": [["Sr", "3a", 0, 0, 0], ["Au", "18h", 0.1319, 0.8681, 0.2301], ["Ge", "3b", 0, 0, 0.5]], "relaxed_in": "r²SCAN", "starting_structure": "a calculated one from the Alexandria database"}, "values": {"plasma_frequency_eV": 4.6, "rms_fermi_velocity_1e5_m_per_s": 7.27, "resistivity_times_mean_free_path_1e-16_ohm_m2": 18.1, "lowest_plasma_frequency_eV": 3.47, "highest_plasma_frequency_eV": 5.07, "resistivity_times_mean_free_path_along_best_axis_1e-16_ohm_m2": 15.7, "resistivity_times_mean_free_path_along_worst_axis_1e-16_ohm_m2": 26.5}, "ground_state": {"method": "r²SCAN", "program": "dft", "energy_above_hull_meV_per_atom": 81, "magnetic_order": "none"}, "notes_on_the_results": {"notes": ["The plasma frequency is 5.07 eV in the ab plane and 3.47 along c, with a root mean square of 4.60. On their own k-mesh, these sums have 0.34 states per eV and atom at the Fermi level.", "The resistivity times λ is 15.7 × 10⁻¹⁶ Ω m² in the ab plane and 26.5 along c, with a harmonic mean of 18.1."]}, "run_times": {"this_property": ["r²SCAN single point with band energies (8 atoms, 7×7×7 k-mesh, bands at 58 k-points): 30 s on 4 vCPUs (Intel Xeon).", "r²SCAN single point with band energies, 4 runs (8 atoms, 7×7×7 k-mesh): from 13 s (bands at 396 k-points) to 27 s (bands at 320 k-points) on 16 vCPUs (Intel Xeon), summing to 74 s.", "BoltzTraP2, band interpolation and Boltzmann transport, 3 runs (8 atoms, 3 bands): from 8 s (58 irreducible k-points) to 10 s (146 irreducible k-points) on 4 vCPUs (AMD EPYC), summing to 27 s.", "Together these used 24 vCPU-minutes."]}}